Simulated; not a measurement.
{"formula": "MgPSe2S", "space_group": "C2/m", "property": "Seebeck coefficient against doping and temperature", "of": {"carriers": "electrons"}, "method": {"name": "Boltzmann equation at a constant relaxation time, on HSE06's bands with spin–orbit coupling, as our own script fitted them to its levels and r²SCAN's", "program": "The DFT code and BoltzTraP2 26.3.1", "known_error": "In our only tests with gaps over 1 eV in r²SCAN, on three oxides and TiCoSb, whose gaps reach 2.2 eV, it fell short of all 14 measured coefficients, typically by a third."}, "notes": ["BoltzTraP2 interpolated the bands from 414 k-points that symmetry leaves distinct, and misses further points near the edges by about 1 meV.", "Each mass is that of one parabolic band with as many electrons and the same conductivity or Seebeck coefficient.", "The values without an axis are for grains of all orientations side by side. In so low a symmetry the axes are the conductivity's principal ones, which are found anew at each doping and temperature.", "While one sign of carrier conducts, the coefficient depends on how the relaxation time changes with energy, and not on its length. The second set of values has scattering in proportion to the density of states, which in doped crystals missed measurements by more, nearly always falling short, and sometimes had the wrong sign.", "The highest power factor is sought among the dopings of 10¹⁷ to 10²¹ per cm³ that give the coefficient the carriers' own sign, and leave the Fermi level within 0.5 eV of the gap.", "Doping only moves the Fermi level in the static crystal's bands, which is crude at 10²¹ per cm³. Phonon drag and polarons are left out, and whether the crystal can be so doped or so heated isn't calculated.", "The remaining notes are on the crystal's structure and ground state.", "The gap in r²SCAN+rVV10 is typically 20 to 30% too narrow, by our tests."], "values": {"net_doping_per_cm3": [1e+18, 1e+19, 1e+20, 1e+21], "seebeck_coefficient_microvolt_per_K": {"300 K": [-581, -383, -193, -52], "600 K": [-662, -464, -269, -96], "900 K": [-709, -510, -314, -130]}, "seebeck_coefficient_with_scattering_by_density_of_states_microvolt_per_K": {"300 K": [-525, -331, -157, -31], "600 K": [-620, -422, -229, -64], "900 K": [-666, -468, -272, -91]}, "seebeck_coefficient_by_axis_microvolt_per_K": {"best conducting": {"300 K": [-584, -387, -196, -53], "600 K": [-666, -467, -272, -98], "900 K": [-711, -513, -316, -131]}, "second": {"300 K": [-577, -380, -190, -49], "600 K": [-658, -460, -265, -92], "900 K": [-705, -507, -310, -127]}, "third": {"300 K": [-578, -380, -188, -62], "600 K": [-664, -466, -271, -105], "900 K": [-713, -515, -318, -133]}}, "conductivity_over_relaxation_time_1e18_per_ohm_m_s": {"300 K": [0.045, 0.45, 4.4, 39], "600 K": [0.042, 0.42, 4.1, 37], "900 K": [0.039, 0.39, 3.8, 35]}, "conductivity_over_relaxation_time_by_axis_1e18_per_ohm_m_s": {"best conducting": {"300 K": [0.068, 0.68, 6.7, 62], "600 K": [0.065, 0.65, 6.4, 60], "900 K": [0.061, 0.61, 6.1, 56]}, "second": {"300 K": [0.059, 0.59, 5.7, 49], "600 K": [0.054, 0.54, 5.3, 46], "900 K": [0.049, 0.49, 4.8, 43]}, "third": {"300 K": [0.0071, 0.071, 0.7, 6.1], "600 K": [0.0065, 0.065, 0.65, 6.1], "900 K": [0.0062, 0.062, 0.61, 5.8]}}, "fermi_level_above_the_conduction_band_bottom_eV": {"300 K": [-0.11, -0.05, 0.02, 0.18], "600 K": [-0.27, -0.15, -0.02, 0.17], "900 K": [-0.46, -0.28, -0.09, 0.15]}, "conductivity_mass_in_electron_masses": {"300 K": [0.63, 0.63, 0.64, 0.73], "600 K": [0.68, 0.68, 0.68, 0.76], "900 K": [0.73, 0.73, 0.73, 0.81]}, "seebeck_mass_in_electron_masses": {"300 K": [2.0, 2.0, 1.9, 1.8], "600 K": [1.9, 1.9, 1.8, 1.7], "900 K": [1.8, 1.8, 1.8, 1.7]}, "highest_power_factor_over_relaxation_time_1e10_W_per_m_K2_s": {"300 K": 17, "600 K": 40, "900 K": 61}, "doping_at_that_power_factor_per_cm3": {"300 K": 2e+20, "600 K": 4e+20, "900 K": 6e+20}, "seebeck_coefficient_at_that_power_factor_microvolt_per_K": {"300 K": -152, "600 K": -156, "900 K": -164}, "gap_of_these_bands_eV": 3.11}, "structure": {"cell": {"a": 6.226, "b": 10.993, "c": 6.979, "beta": 105.9}, "sites": [["Mg", "4g", 0, 0.1645, 0], ["P", "4i", 0.4583, 0, 0.8356], ["Se", "8j", 0.2405, 0.3353, 0.259], ["S", "4i", 0.2449, 0, 0.2342]], "relaxed_in": "r²SCAN+rVV10", "starting_structure": "a calculated one, made by putting other elements into a structure from the Materials Project or the Crystallography Open Database and relaxing it with the learned potential PET-OMat"}, "ground_state": {"method": "r²SCAN+rVV10", "program": "dft", "energy_above_hull_meV_per_atom": 3, "magnetic_order": "none"}, "notes_on_the_results": {"notes": ["The bands are r²SCAN's, corrected by a fit to HSE06's own levels at 40 k-points. Near the edges the fit misses a point that is left out of it by about 5 meV, on average.", "The bands have a gap of 3.11 eV, against a gap of 2.54 eV in r²SCAN with spin–orbit coupling.", "Within 0.3 eV of their bottom, the conduction bands have minima at a point near k = (0.32, 0.99, −0.48) (2 valleys) and at a point near k = (0.67, 0, −0.13) (2 valleys, 0.10 eV higher). Here k is in the reciprocal axes of the conventional cell. Valleys with a barrier of under 15 meV between them count as one."]}, "run_times": {"this_property": ["r²SCAN single point, 2 runs (10 atoms): 6 s (45 k-points) and 16 s (180 k-points) on 4 vCPUs (AMD EPYC).", "r²SCAN single point with band energies, 5 runs (10 atoms, 45 k-points): from 6 s (bands at 10 k-points) to 18 s (bands at 70 k-points) on 4 vCPUs (AMD EPYC), summing to 64 s.", "r²SCAN+SOC single point with band energies, 8 runs (10 atoms, 45 k-points): from 9 s (bands at 12 k-points) to 32 s (bands at 109 k-points) on 16 vCPUs (AMD EPYC), summing to 2.7 min.", "Gaussian-process model of a hybrid's correction to the bands, 3 runs: 2 s each on 4 vCPUs (AMD EPYC), summing to 6 s.", "HSE06+SOC single point with band energies, 2 runs (10 atoms, 3×3×3 k-mesh, light settings): 69 s (bands at 12 k-points) and 98 s (bands at 18 k-points) on 16 vCPUs (AMD EPYC).", "BoltzTraP2, band interpolation and Boltzmann transport (10 atoms, 9 bands, 414 irreducible k-points): 5 s on 4 vCPUs (AMD EPYC).", "BoltzTraP2, band interpolation and search for valleys (10 atoms, 9 bands, 414 irreducible k-points): 3 s on 4 vCPUs (AMD EPYC).", "Together these used 95 vCPU-minutes."]}}